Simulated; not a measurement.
{"material": "amorphous Ta₀.₆Dy₀.₄O₂.₁ on GaN", "family": "amorphous insulators on GaN and silicon carbide", "design": {"channel": "GaN", "host": "Ta", "guest": "Dy", "share": 0.4, "nitrogen": 0}, "what": "one cell of amorphous Ta₀.₆Dy₀.₄O₂.₁", "formula": "Dy12Ta18O63", "method": "Quenched from the melt with the learned potential PET-MAD, which also gave the vibrations, and relaxed with its cell in r²SCAN (our DFT code). The gap with vibrations is from one snapshot, so its difference from the gap at rest is noisy. A gap is at Γ. It passes over one filled level for every 20 anions, and up to as many empty ones that are spread over fewer than ten atoms. The optical permittivity is from r²SCAN in VASP.", "check_against_measurements": {"summary": "Barriers for holes were compared with 18 photoemission values from three groups, mostly of simple oxides on GaN. A change of insulator within one group's values was 0.63 eV off, against 1.03 eV for predicting no change, but among the metal oxides alone it was hardly better than predicting no change. Barriers for electrons failed the same check (1.6 eV off, no better than no change), and oxynitrides, the interface's own dipole and the other properties are unchecked.", "properties": {"barrier for holes": {"bar": "missed, with an error in a change of 0.63 eV, where 0.5 was allowed and predicting no change gives 1.03", "least_change_taken_as_resolved": "0.65 eV"}}, "failed": {"barrier for electrons": "an error in a change of 1.63 eV, against a bar of 0.50 and 1.60 for predicting no change"}}, "known_limit": "Against 12 measured cases on GaN and SiC, ten of this method's conduction edges were within about 0.8 eV, as often high as low. MgO's was about 3 eV too low, and that of an oxide of Al and Ti 1.5 eV too high. So a change in the barrier for electrons between insulators was no better than predicting none. Where our DFT code holds a lanthanide's 4f shell in the core, it uses pslibrary's PAW files with an added f projector. That projector was set by agreement with VASP, so a repeat in VASP isn't wholly independent.", "caveats": ["The learned potential treated Dy as Y. DFT has Dy with its 4f shell in the core, so the edges leave out any 4f levels.", "By our own rule, a cell is partly crystallised if its cations' strongest Bragg peak is over half a perfect crystal's. Glassy ones have 0.15 to 0.4 of it, and some lie between.", "The hybrid's gaps of these glasses can miss those of real films by about 2 eV either way. Silica's is 9.9 eV against a measured 8.9 (Afanas'ev and Stesmans, 2000), and MgO's barriers on GaN are 2.3 eV for holes and 0.1 for electrons, against a measured 1.2 and 2.8 (Supardan and colleagues, 2019)."], "quench_ps": 14.4, "partly_crystallised": false, "density_g_cm3": 7.596, "optical_permittivity_zz": 3.755, "gap_ev": {"r2scan": 4.158, "hse06": 5.249, "dielectric_dependent_pbe0": 6.174, "dielectric_dependent_pbe0_with_vibrations": 5.946}, "cations": {"Dy": {"anions_around": 6.667, "median_bond_angstrom": 2.292}, "Ta": {"anions_around": 5.667, "median_bond_angstrom": 1.978}}, "largest_force_left_ev_angstrom": 0.03, "structure_from_learned_potential": {"lattice_angstrom": [[11.1, 0.0, 0.0], [0.0, 11.1, 0.0], [0.0, 0.0, 11.1]], "sites_fractional": [["O", 0.2858, 0.831, 0.9283], ["Dy", 0.7176, 0.45, 0.8798], ["O", 0.1075, 0.9961, 0.2063], ["Ta", 0.2161, 0.5765, 0.2159], ["O", 0.5448, 0.1993, 0.7681], ["O", 0.3953, 0.6648, 0.8328], ["O", 0.1089, 0.2635, 0.6809], ["Ta", 0.4517, 0.4179, 0.0818], ["Dy", 0.9703, 0.2956, 0.8348], ["Ta", 0.8028, 0.3564, 0.5478], ["O", 0.1695, 0.4812, 0.5415], ["O", 0.8575, 0.7403, 0.0816], ["O", 0.935, 0.0064, 0.4994], ["Dy", 0.5112, 0.728, 0.3395], ["O", 0.3501, 0.2875, 0.0614], ["O", 0.3687, 0.5644, 0.0766], ["O", 0.0491, 0.2484, 0.011], ["Ta", 0.7623, 0.9564, 0.4092], ["O", 0.2547, 0.7965, 0.6726], ["Ta", 0.8955, 0.2748, 0.1191], ["O", 0.734, 0.1134, 0.3857], ["O", 0.9369, 0.2737, 0.4963], ["O", 0.13, 0.1099, 0.4468], ["O", 0.4335, 0.6938, 0.5167], ["O", 0.6968, 0.2273, 0.5982], ["Ta", 0.2166, 0.9118, 0.0755], ["O", 0.8833, 0.4047, 0.9936], ["O", 0.0253, 0.6985, 0.6417], ["Ta", 0.255, 0.6321, 0.9416], ["O", 0.5287, 0.1085, 0.2117], ["Dy", 0.5154, 0.6172, 0.6706], ["Dy", 0.9062, 0.9353, 0.0998], ["Ta", 0.7287, 0.4901, 0.2425], ["O", 0.8986, 0.9122, 0.302], ["O", 0.0634, 0.9057, 0.9858], ["O", 0.3637, 0.9139, 0.1781], ["O", 0.047, 0.4708, 0.7491], ["Ta", 0.7227, 0.8274, 0.7266], ["O", 0.8959, 0.4957, 0.231], ["Dy", 0.388, 0.1505, 0.8956], ["O", 0.1026, 0.015, 0.691], ["O", 0.8319, 0.4021, 0.7148], ["Dy", 0.5925, 0.2412, 0.3355], ["O", 0.497, 0.0092, 0.9831], ["O", 0.7015, 0.9125, 0.0852], ["Ta", 0.7153, 0.1497, 0.7565], ["O", 0.8975, 0.5086, 0.5239], ["O", 0.1, 0.6096, 0.3315], ["O", 0.7275, 0.9013, 0.5669], ["Ta", 0.6866, 0.7395, 0.0494], ["O", 0.8567, 0.1198, 0.0881], ["O", 0.5396, 0.4139, 0.2258], ["O", 0.6029, 0.4375, 0.6918], ["O", 0.7406, 0.6651, 0.6623], ["Ta", 0.5289, 0.9608, 0.1353], ["O", 0.2503, 0.0707, 0.0219], ["Ta", 0.2125, 0.4126, 0.6944], ["O", 0.7601, 0.2464, 0.8836], ["O", 0.1997, 0.7317, 0.1144], ["O", 0.1469, 0.8464, 0.4248], ["O", 0.6733, 0.6243, 0.3235], ["Ta", 0.4802, 0.3212, 0.6529], ["O", 0.0062, 0.2675, 0.2478], ["O", 0.5398, 0.7642, 0.1354], ["O", 0.1028, 0.6758, 0.8872], ["O", 0.4765, 0.2701, 0.497], ["Dy", 0.0412, 0.4252, 0.3825], ["O", 0.2107, 0.4066, 0.2574], ["O", 0.5387, 0.4015, 0.9453], ["Dy", 0.9668, 0.5882, 0.0181], ["O", 0.8753, 0.8481, 0.7844], ["Dy", 0.2314, 0.6778, 0.4988], ["Dy", 0.0709, 0.8439, 0.7833], ["O", 0.3561, 0.0088, 0.77], ["O", 0.3291, 0.2767, 0.7355], ["Ta", 0.0321, 0.1261, 0.598], ["O", 0.6612, 0.7396, 0.8864], ["O", 0.3785, 0.468, 0.6374], ["O", 0.3363, 0.6406, 0.3145], ["O", 0.893, 0.1469, 0.7121], ["O", 0.6932, 0.5589, 0.079], ["Ta", 0.3772, 0.8467, 0.7733], ["O", 0.8624, 0.5931, 0.8502], ["O", 0.2529, 0.485, 0.8456], ["O", 0.5344, 0.8202, 0.7081], ["Ta", 0.9192, 0.5806, 0.6866], ["Ta", 0.0595, 0.9709, 0.3739], ["Dy", 0.1788, 0.2222, 0.1473], ["O", 0.7125, 0.3979, 0.4078], ["O", 0.6253, 0.8965, 0.3296], ["O", 0.1479, 0.5224, 0.0561], ["O", 0.6893, 0.9931, 0.7981], ["O", 0.7409, 0.3134, 0.19]]}, "structure_after_r2scan": {"lattice_angstrom": [[11.064, -0.006, 0.145], [-0.006, 11.349, 0.045], [0.145, 0.045, 10.821]], "sites_fractional": [["O", 0.2891, 0.8324, 0.9209], ["Dy", 0.7292, 0.4382, 0.9069], ["O", 0.1066, 0.995, 0.2008], ["Ta", 0.2158, 0.577, 0.219], ["O", 0.5559, 0.2166, 0.7888], ["O", 0.3888, 0.6665, 0.8209], ["O", 0.1163, 0.2646, 0.6756], ["Ta", 0.4403, 0.4191, 0.0726], ["Dy", 0.9773, 0.2977, 0.8337], ["Ta", 0.788, 0.3623, 0.5581], ["O", 0.1803, 0.4813, 0.541], ["O", 0.858, 0.7447, 0.0876], ["O", 0.931, 0.0168, 0.4976], ["Dy", 0.5058, 0.7341, 0.3469], ["O", 0.3446, 0.2861, 0.0489], ["O", 0.3645, 0.5661, 0.0745], ["O", 0.0447, 0.2271, 0.0111], ["Ta", 0.7593, 0.9614, 0.4055], ["O", 0.2448, 0.8052, 0.6645], ["Ta", 0.8953, 0.2634, 0.1198], ["O", 0.727, 0.1153, 0.3861], ["O", 0.9301, 0.2811, 0.5085], ["O", 0.1289, 0.112, 0.4359], ["O", 0.4256, 0.6928, 0.5287], ["O", 0.6977, 0.2219, 0.6092], ["Ta", 0.2178, 0.9102, 0.0724], ["O", 0.9011, 0.4034, 0.0005], ["O", 0.0254, 0.6943, 0.6397], ["Ta", 0.2501, 0.6383, 0.9395], ["O", 0.5248, 0.1035, 0.2083], ["Dy", 0.5233, 0.6121, 0.6713], ["Dy", 0.9054, 0.934, 0.0925], ["Ta", 0.7259, 0.4907, 0.249], ["O", 0.8974, 0.912, 0.3], ["O", 0.0675, 0.907, 0.9788], ["O", 0.3631, 0.911, 0.1768], ["O", 0.048, 0.4686, 0.7461], ["Ta", 0.7237, 0.8251, 0.727], ["O", 0.8916, 0.5067, 0.2444], ["Dy", 0.3871, 0.1423, 0.8871], ["O", 0.0999, 0.0203, 0.6871], ["O", 0.829, 0.3978, 0.7303], ["Dy", 0.5924, 0.2388, 0.3226], ["O", 0.4991, 0.0074, 0.9774], ["O", 0.7012, 0.9106, 0.0765], ["Ta", 0.723, 0.1506, 0.7728], ["O", 0.8904, 0.5073, 0.5293], ["O", 0.0961, 0.6079, 0.3374], ["O", 0.7325, 0.8962, 0.5631], ["Ta", 0.6881, 0.7394, 0.0506], ["O", 0.8489, 0.1104, 0.1245], ["O", 0.5316, 0.4093, 0.2142], ["O", 0.6203, 0.4366, 0.6449], ["O", 0.7471, 0.6684, 0.6645], ["Ta", 0.5292, 0.9588, 0.1325], ["O", 0.2526, 0.0678, 0.021], ["Ta", 0.2231, 0.4101, 0.6939], ["O", 0.7758, 0.2371, 0.9104], ["O", 0.2014, 0.7333, 0.1108], ["O", 0.1406, 0.8476, 0.4248], ["O", 0.6559, 0.6172, 0.3304], ["Ta", 0.4945, 0.3162, 0.6478], ["O", 0.004, 0.2762, 0.2485], ["O", 0.5406, 0.7636, 0.1384], ["O", 0.0992, 0.6792, 0.8849], ["O", 0.4797, 0.2575, 0.4937], ["Dy", 0.0364, 0.4262, 0.3884], ["O", 0.2136, 0.4105, 0.2558], ["O", 0.534, 0.4263, 0.9327], ["Dy", 0.9608, 0.5888, 0.0294], ["O", 0.8733, 0.8495, 0.7936], ["Dy", 0.2209, 0.6801, 0.5021], ["Dy", 0.0679, 0.8471, 0.7774], ["O", 0.3681, 0.0039, 0.7553], ["O", 0.3373, 0.2744, 0.7337], ["Ta", 0.0328, 0.1327, 0.5936], ["O", 0.6566, 0.7412, 0.8862], ["O", 0.3931, 0.4604, 0.6406], ["O", 0.3324, 0.6481, 0.3169], ["O", 0.8967, 0.1497, 0.7198], ["O", 0.7042, 0.562, 0.0803], ["Ta", 0.3769, 0.8439, 0.7572], ["O", 0.8576, 0.589, 0.859], ["O", 0.2508, 0.4875, 0.8451], ["O", 0.5398, 0.8164, 0.7019], ["Ta", 0.9212, 0.5771, 0.6921], ["Ta", 0.0559, 0.9708, 0.3727], ["Dy", 0.1793, 0.2148, 0.1483], ["O", 0.7098, 0.3902, 0.404], ["O", 0.623, 0.8993, 0.3274], ["O", 0.1434, 0.5299, 0.0587], ["O", 0.6901, 0.9957, 0.7938], ["O", 0.7391, 0.324, 0.1763]]}, "run_times": ["r²SCAN and HSE06 on the channel's crystal in our DFT code (4 atoms): 11 s on 16 vCPUs (Intel Xeon).", "melt, quench and vibrations of the glass with PET-MAD, 6 runs (93 atoms): 1,343 to 2,155 s each on 4 vCPUs (AMD EPYC).", "r²SCAN relaxation of the glass in our DFT code, 6 runs (93 atoms): 147 to 464 s each on 16 vCPUs (AMD EPYC, Intel Xeon).", "levels of the glass in our DFT code, once with HSE06 and twice with dielectric-dependent PBE0, 6 runs (93 atoms): 203 to 456 s each on 16 vCPUs (AMD EPYC, Intel Xeon).", "melt and quench of the insulator on the channel with PET-MAD, 10 runs (276 atoms): 1,276 to 2,530 s each on 16 vCPUs (AMD EPYC).", "r²SCAN relaxation of the stack in our DFT code, 10 runs (366 atoms): 331 to 1,063 s each on 16 vCPUs (AMD EPYC, Intel Xeon)."]}